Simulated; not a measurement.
{"material": "amorphous Dy₀.₆Ba₀.₄O₁.₃ on 4H-SiC", "family": "amorphous insulators on GaN and silicon carbide", "design": {"channel": "4H-SiC", "host": "Dy", "guest": "Ba", "share": 0.4, "nitrogen": 0}, "what": "one periodic stack of amorphous Dy₀.₆Ba₀.₄O₁.₃ and 4H-SiC(0001), with two interfaces", "formula": "Ba16Dy24C120H24O64Si120", "method": "Quenched from the melt with the learned potential PET-MAD, and partly relaxed in r²SCAN (our DFT code) with the channel's inner planes held. The barriers use this stack's line-up, HSE06 edges for the channel, and dielectric-dependent PBE0 edges for the vibrating glass. The channel is two mirrored halves, whose backs are capped with hydrogen and face each other across a gap.", "check_against_measurements": {"summary": "Barriers for holes were compared with 18 photoemission values from three groups, mostly of simple oxides on GaN. A change of insulator within one group's values was 0.63 eV off, against 1.03 eV for predicting no change, but among the metal oxides alone it was hardly better than predicting no change. Barriers for electrons failed the same check (1.6 eV off, no better than no change), and oxynitrides, the interface's own dipole and the other properties are unchecked.", "properties": {"barrier for holes": {"bar": "missed, with an error in a change of 0.63 eV, where 0.5 was allowed and predicting no change gives 1.03", "least_change_taken_as_resolved": "0.65 eV"}}, "failed": {"barrier for electrons": "an error in a change of 1.63 eV, against a bar of 0.50 and 1.60 for predicting no change"}}, "known_limit": "Against 12 measured cases on GaN and SiC, ten of this method's conduction edges were within about 0.8 eV, as often high as low. MgO's was about 3 eV too low, and that of an oxide of Al and Ti 1.5 eV too high. So a change in the barrier for electrons between insulators was no better than predicting none. Where our DFT code holds a lanthanide's 4f shell in the core, it uses pslibrary's PAW files with an added f projector. That projector was set by agreement with VASP, so a repeat in VASP isn't wholly independent.", "caveats": ["The learned potential treated Dy as Y. DFT has Dy with its 4f shell in the core, so the edges leave out any 4f levels.", "By our own rule, a cell is partly crystallised if its cations' strongest Bragg peak is over half a perfect crystal's. Glassy ones have 0.15 to 0.4 of it, and some lie between.", "The hybrid's gaps of these glasses can miss those of real films by about 2 eV either way. Silica's is 9.9 eV against a measured 8.9 (Afanas'ev and Stesmans, 2000), and MgO's barriers on GaN are 2.3 eV for holes and 0.1 for electrons, against a measured 1.2 and 2.8 (Supardan and colleagues, 2019)."], "quench_ps": 13.8, "partly_crystallised": false, "strongest_bragg_peak_of_the_cations": 0.326, "barriers_ev": {"electrons": -0.245, "holes": 1.927}, "r2scan_gap_at_one_k_point_ev": 1.078, "largest_force_left_ev_angstrom": 0.397, "structure_from_learned_potential": {"lattice_angstrom": [[9.228, 5.328, 0.0], [-9.228, 5.328, 0.0], [0.0, 0.0, 50.441]], "sites_fractional": [["Si", 0.007, 0.5067, 0.5426], ["Si", 0.1672, 0.8389, 0.5437], ["Si", 0.9998, 0.0053, 0.5438], ["Si", 0.1666, 0.3365, 0.533], ["Si", 0.3374, 0.6757, 0.5444], ["Si", 0.3349, 0.1738, 0.5449], ["Si", 0.5075, 0.5049, 0.5458], ["Si", 0.6691, 0.8395, 0.545], ["Si", 0.4999, 0.0081, 0.5438], ["Si", 0.6675, 0.3373, 0.5439], ["Si", 0.8369, 0.6714, 0.5455], ["Si", 0.8342, 0.1704, 0.5427], ["C", 0.1717, 0.6735, 0.5307], ["C", 0.3325, 0.0064, 0.5312], ["C", 0.1675, 0.1691, 0.5302], ["C", 0.3368, 0.5054, 0.5323], ["C", 0.5026, 0.8386, 0.5316], ["C", 0.5005, 0.3381, 0.5314], ["C", 0.6688, 0.6716, 0.5322], ["C", 0.8336, 0.0029, 0.5309], ["C", 0.6683, 0.1711, 0.5306], ["C", 0.8375, 0.5047, 0.5316], ["C", 0.0008, 0.8385, 0.5314], ["C", 1.0, 0.3375, 0.5293], ["Si", 0.1678, 0.6688, 0.4935], ["Si", 0.3334, 0.0014, 0.4939], ["Si", 0.1668, 0.1653, 0.4925], ["Si", 0.3357, 0.5024, 0.493], ["Si", 0.5005, 0.8346, 0.494], ["Si", 0.5005, 0.3341, 0.494], ["Si", 0.6675, 0.6674, 0.4943], ["Si", 0.8323, 0.9992, 0.4936], ["Si", 0.6663, 0.167, 0.4936], ["Si", 0.8338, 0.5013, 0.494], ["Si", 0.9994, 0.8336, 0.4939], ["Si", 0.9985, 0.3337, 0.492], ["C", 0.1667, 0.5, 0.481], ["C", 0.3333, 0.8333, 0.481], ["C", 0.1667, 1.0, 0.481], ["C", 0.3333, 0.3333, 0.481], ["C", 0.5, 0.6667, 0.481], ["C", 0.5, 0.1667, 0.481], ["C", 0.6667, 0.5, 0.481], ["C", 0.8333, 0.8333, 0.481], ["C", 0.6667, 1.0, 0.481], ["C", 0.8333, 0.3333, 0.481], ["C", 0.0, 0.6667, 0.481], ["C", 0.0, 0.1667, 0.481], ["Si", 0.1667, 0.5, 0.4435], ["Si", 0.3333, 0.8333, 0.4435], ["Si", 0.1667, 1.0, 0.4435], ["Si", 0.3333, 0.3333, 0.4435], ["Si", 0.5, 0.6667, 0.4435], ["Si", 0.5, 0.1667, 0.4435], ["Si", 0.6667, 0.5, 0.4435], ["Si", 0.8333, 0.8333, 0.4435], ["Si", 0.6667, 1.0, 0.4435], ["Si", 0.8333, 0.3333, 0.4435], ["Si", 0.0, 0.6667, 0.4435], ["Si", 0.0, 0.1667, 0.4435], ["C", 0.1667, 0.6667, 0.431], ["C", 0.3333, 0.0, 0.431], ["C", 0.1667, 0.1667, 0.431], ["C", 0.3333, 0.5, 0.431], ["C", 0.5, 0.8333, 0.431], ["C", 0.5, 0.3333, 0.431], ["C", 0.6667, 0.6667, 0.431], ["C", 0.8333, 0.0, 0.431], ["C", 0.6667, 0.1667, 0.431], ["C", 0.8333, 0.5, 0.431], ["C", 0.0, 0.8333, 0.431], ["C", 0.0, 0.3333, 0.431], ["Si", 0.1667, 0.6667, 0.3935], ["Si", 0.3333, 0.0, 0.3935], ["Si", 0.1667, 0.1667, 0.3935], ["Si", 0.3333, 0.5, 0.3935], ["Si", 0.5, 0.8333, 0.3935], ["Si", 0.5, 0.3333, 0.3935], ["Si", 0.6667, 0.6667, 0.3935], ["Si", 0.8333, 0.0, 0.3935], ["Si", 0.6667, 0.1667, 0.3935], ["Si", 0.8333, 0.5, 0.3935], ["Si", 0.0, 0.8333, 0.3935], ["Si", 0.0, 0.3333, 0.3935], ["C", 1.0, 0.5, 0.3812], ["C", 0.1667, 0.8333, 0.3812], ["C", 0.0, 0.0, 0.3812], ["C", 0.1667, 0.3333, 0.3812], ["C", 0.3333, 0.6667, 0.3812], ["C", 0.3333, 0.1667, 0.3812], ["C", 0.5, 0.5, 0.3812], ["C", 0.6667, 0.8333, 0.3812], ["C", 0.5, 1.0, 0.3812], ["C", 0.6667, 0.3333, 0.3812], ["C", 0.8333, 0.6667, 0.3812], ["C", 0.8333, 0.1667, 0.3812], ["Si", 1.0, 0.5, 0.3436], ["Si", 0.1667, 0.8333, 0.3436], ["Si", 0.0, 0.0, 0.3436], ["Si", 0.1667, 0.3333, 0.3436], ["Si", 0.3333, 0.6667, 0.3436], ["Si", 0.3333, 0.1667, 0.3436], ["Si", 0.5, 0.5, 0.3436], ["Si", 0.6667, 0.8333, 0.3436], ["Si", 0.5, 1.0, 0.3436], ["Si", 0.6667, 0.3333, 0.3436], ["Si", 0.8333, 0.6667, 0.3436], ["Si", 0.8333, 0.1667, 0.3436], ["C", 0.1667, 0.6667, 0.3311], ["C", 0.3333, 0.0, 0.3311], ["C", 0.1667, 0.1667, 0.3311], ["C", 0.3333, 0.5, 0.3311], ["C", 0.5, 0.8333, 0.3311], ["C", 0.5, 0.3333, 0.3311], ["C", 0.6667, 0.6667, 0.3311], ["C", 0.8333, 0.0, 0.3311], ["C", 0.6667, 0.1667, 0.3311], ["C", 0.8333, 0.5, 0.3311], ["C", 0.0, 0.8333, 0.3311], ["C", 0.0, 0.3333, 0.3311], ["H", 0.1667, 0.6667, 0.3099], ["H", 0.3333, 0.0, 0.3099], ["H", 0.1667, 0.1667, 0.3099], ["H", 0.3333, 0.5, 0.3099], ["H", 0.5, 0.8333, 0.3099], ["H", 0.5, 0.3333, 0.3099], ["H", 0.6667, 0.6667, 0.3099], ["H", 0.8333, 0.0, 0.3099], ["H", 0.6667, 0.1667, 0.3099], ["H", 0.8333, 0.5, 0.3099], ["H", 0.0, 0.8333, 0.3099], ["H", 0.0, 0.3333, 0.3099], ["Si", 0.0044, 0.5014, 0.9989], ["Si", 0.1716, 0.8345, 0.999], ["Si", 0.0025, 0.9976, 0.0007], ["Si", 0.1604, 0.329, 0.9996], ["Si", 0.3397, 0.6704, 0.9988], ["Si", 0.3313, 0.1697, 0.0006], ["Si", 0.4963, 0.4974, 0.0004], ["Si", 0.6697, 0.8356, 0.001], ["Si", 0.502, 0.0042, 0.9996], ["Si", 0.6632, 0.3343, 0.9993], ["Si", 0.8355, 0.6642, 0.0002], ["Si", 0.8305, 0.1683, 0.9997], ["C", 0.171, 0.6687, 0.0116], ["C", 0.334, 0.0022, 0.0119], ["C", 0.165, 0.1664, 0.0131], ["C", 0.3302, 0.4989, 0.0117], ["C", 0.5029, 0.8367, 0.0123], ["C", 0.4982, 0.3339, 0.0129], ["C", 0.6668, 0.6655, 0.012], ["C", 0.8359, 0.0022, 0.0123], ["C", 0.6659, 0.1686, 0.0124], ["C", 0.835, 0.4987, 0.0119], ["C", 0.0027, 0.831, 0.0123], ["C", 0.998, 0.3331, 0.0122], ["Si", 0.1674, 0.667, 0.0494], ["Si", 0.3333, 0.0002, 0.0497], ["Si", 0.1664, 0.1668, 0.0501], ["Si", 0.3323, 0.4997, 0.0495], ["Si", 0.5002, 0.834, 0.0498], ["Si", 0.4997, 0.3334, 0.0501], ["Si", 0.6666, 0.6662, 0.0498], ["Si", 0.8339, 0.0008, 0.0499], ["Si", 0.6666, 0.1671, 0.0497], ["Si", 0.8338, 0.4995, 0.0495], ["Si", 0.0008, 0.8327, 0.0498], ["Si", 0.9995, 0.3334, 0.0497], ["C", 0.1667, 0.5, 0.0623], ["C", 0.3333, 0.8333, 0.0623], ["C", 0.1667, 1.0, 0.0623], ["C", 0.3333, 0.3333, 0.0623], ["C", 0.5, 0.6667, 0.0623], ["C", 0.5, 0.1667, 0.0623], ["C", 0.6667, 0.5, 0.0623], ["C", 0.8333, 0.8333, 0.0623], ["C", 0.6667, 1.0, 0.0623], ["C", 0.8333, 0.3333, 0.0623], ["C", 0.0, 0.6667, 0.0623], ["C", 0.0, 0.1667, 0.0623], ["Si", 0.1667, 0.5, 0.0998], ["Si", 0.3333, 0.8333, 0.0998], ["Si", 0.1667, 1.0, 0.0998], ["Si", 0.3333, 0.3333, 0.0998], ["Si", 0.5, 0.6667, 0.0998], ["Si", 0.5, 0.1667, 0.0998], ["Si", 0.6667, 0.5, 0.0998], ["Si", 0.8333, 0.8333, 0.0998], ["Si", 0.6667, 1.0, 0.0998], ["Si", 0.8333, 0.3333, 0.0998], ["Si", 0.0, 0.6667, 0.0998], ["Si", 0.0, 0.1667, 0.0998], ["C", 0.1667, 0.6667, 0.1123], ["C", 0.3333, 0.0, 0.1123], ["C", 0.1667, 0.1667, 0.1123], ["C", 0.3333, 0.5, 0.1123], ["C", 0.5, 0.8333, 0.1123], ["C", 0.5, 0.3333, 0.1123], ["C", 0.6667, 0.6667, 0.1123], ["C", 0.8333, 0.0, 0.1123], ["C", 0.6667, 0.1667, 0.1123], ["C", 0.8333, 0.5, 0.1123], ["C", 0.0, 0.8333, 0.1123], ["C", 0.0, 0.3333, 0.1123], ["Si", 0.1667, 0.6667, 0.1498], ["Si", 0.3333, 0.0, 0.1498], ["Si", 0.1667, 0.1667, 0.1498], ["Si", 0.3333, 0.5, 0.1498], ["Si", 0.5, 0.8333, 0.1498], ["Si", 0.5, 0.3333, 0.1498], ["Si", 0.6667, 0.6667, 0.1498], ["Si", 0.8333, 0.0, 0.1498], ["Si", 0.6667, 0.1667, 0.1498], ["Si", 0.8333, 0.5, 0.1498], ["Si", 0.0, 0.8333, 0.1498], ["Si", 0.0, 0.3333, 0.1498], ["C", 1.0, 0.5, 0.1621], ["C", 0.1667, 0.8333, 0.1621], ["C", 0.0, 0.0, 0.1621], ["C", 0.1667, 0.3333, 0.1621], ["C", 0.3333, 0.6667, 0.1621], ["C", 0.3333, 0.1667, 0.1621], ["C", 0.5, 0.5, 0.1621], ["C", 0.6667, 0.8333, 0.1621], ["C", 0.5, 1.0, 0.1621], ["C", 0.6667, 0.3333, 0.1621], ["C", 0.8333, 0.6667, 0.1621], ["C", 0.8333, 0.1667, 0.1621], ["Si", 1.0, 0.5, 0.1997], ["Si", 0.1667, 0.8333, 0.1997], ["Si", 0.0, 0.0, 0.1997], ["Si", 0.1667, 0.3333, 0.1997], ["Si", 0.3333, 0.6667, 0.1997], ["Si", 0.3333, 0.1667, 0.1997], ["Si", 0.5, 0.5, 0.1997], ["Si", 0.6667, 0.8333, 0.1997], ["Si", 0.5, 1.0, 0.1997], ["Si", 0.6667, 0.3333, 0.1997], ["Si", 0.8333, 0.6667, 0.1997], ["Si", 0.8333, 0.1667, 0.1997], ["C", 0.1667, 0.6667, 0.2122], ["C", 0.3333, 0.0, 0.2122], ["C", 0.1667, 0.1667, 0.2122], ["C", 0.3333, 0.5, 0.2122], ["C", 0.5, 0.8333, 0.2122], ["C", 0.5, 0.3333, 0.2122], ["C", 0.6667, 0.6667, 0.2122], ["C", 0.8333, 0.0, 0.2122], ["C", 0.6667, 0.1667, 0.2122], ["C", 0.8333, 0.5, 0.2122], ["C", 0.0, 0.8333, 0.2122], ["C", 0.0, 0.3333, 0.2122], ["H", 0.1667, 0.6667, 0.2334], ["H", 0.3333, 0.0, 0.2334], ["H", 0.1667, 0.1667, 0.2334], ["H", 0.3333, 0.5, 0.2334], ["H", 0.5, 0.8333, 0.2334], ["H", 0.5, 0.3333, 0.2334], ["H", 0.6667, 0.6667, 0.2334], ["H", 0.8333, 0.0, 0.2334], ["H", 0.6667, 0.1667, 0.2334], ["H", 0.8333, 0.5, 0.2334], ["H", 0.0, 0.8333, 0.2334], ["H", 0.0, 0.3333, 0.2334], ["O", 0.9758, 0.2115, 0.6856], ["Dy", 0.5613, 0.9881, 0.7182], ["Ba", 0.5039, 0.0192, 0.8711], ["O", 0.65, 0.3356, 0.9676], ["Dy", 0.6409, 0.039, 0.7754], ["O", 0.6737, 0.851, 0.578], ["O", 0.6096, 0.0089, 0.6766], ["O", 0.1619, 0.7293, 0.7998], ["O", 0.7984, 0.6743, 0.7032], ["Dy", 0.1928, 0.6487, 0.9375], ["O", 0.5195, 0.003, 0.8136], ["O", 0.9971, 0.636, 0.9177], ["O", 0.6597, 0.3366, 0.5754], ["O", 0.8797, 0.8709, 0.6289], ["Dy", 0.231, 0.1444, 0.8828], ["Dy", 0.948, 0.1064, 0.9423], ["O", 0.6506, 0.1918, 0.7449], ["Dy", 0.1776, 0.6766, 0.6023], ["O", 0.4134, 0.2364, 0.9131], ["O", 0.5422, 0.7378, 0.6358], ["O", 0.0103, 0.0279, 0.5757], ["Ba", 0.6617, 0.7412, 0.7478], ["O", 0.3621, 0.7649, 0.8537], ["Ba", 0.1836, 0.8191, 0.75], ["Dy", 0.4099, 0.7888, 0.667], ["O", 0.0331, 0.5038, 0.5743], ["O", 0.6748, 0.8364, 0.9682], ["O", 0.3009, 0.386, 0.8691], ["O", 0.3276, 0.8374, 0.705], ["Ba", 0.8042, 0.4495, 0.7254], ["O", 0.7868, 0.3751, 0.6776], ["Dy", 0.3185, 0.3349, 0.9403], ["O", 0.6913, 0.0865, 0.623], ["O", 0.1192, 0.2287, 0.9143], ["O", 0.2937, 0.5573, 0.6823], ["Dy", 0.5678, 0.901, 0.9378], ["Ba", 0.0013, 0.2592, 0.737], ["O", 0.8566, 0.1869, 0.5741], ["O", 0.2766, 0.0191, 0.8533], ["O", 0.6345, 0.7966, 0.8586], ["O", 0.3834, 0.8769, 0.9163], ["Ba", 0.1102, 0.7054, 0.8709], ["Ba", 0.3521, 0.3579, 0.782], ["O", 0.3809, 0.5809, 0.807], ["Ba", 0.8452, 0.3643, 0.6074], ["O", 0.5334, 0.6955, 0.9156], ["Ba", 0.1445, 0.9807, 0.6121], ["Dy", 0.412, 0.623, 0.8788], ["O", 0.6869, 0.5187, 0.6347], ["O", 0.0462, 0.4569, 0.8468], ["O", 0.766, 0.0095, 0.738], ["Dy", 0.8073, 0.9337, 0.8843], ["Dy", 0.5303, 0.7949, 0.821], ["O", 0.0078, 0.9886, 0.9684], ["Ba", 0.9937, 0.0653, 0.8108], ["Ba", 0.8115, 0.3666, 0.9341], ["O", 0.1452, 0.3092, 0.9671], ["Dy", 0.6615, 0.6628, 0.9446], ["O", 0.2147, 0.0558, 0.7879], ["Ba", 0.9212, 0.6266, 0.6622], ["Ba", 0.5013, 0.2702, 0.6151], ["O", 0.2016, 0.5456, 0.9004], ["Dy", 0.5188, 0.8915, 0.6061], ["Dy", 0.3175, 0.6271, 0.7237], ["O", 0.8359, 0.6638, 0.9675], ["O", 0.1654, 0.9677, 0.9115], ["Dy", 0.2915, 0.9505, 0.8135], ["O", 0.3581, 0.6832, 0.9664], ["O", 0.1609, 0.8309, 0.576], ["O", 0.1823, 0.8393, 0.9657], ["O", 0.091, 0.5296, 0.6353], ["O", 0.5049, 0.5097, 0.5781], ["Dy", 0.6887, 0.6754, 0.6081], ["O", 0.3425, 0.6758, 0.5772], ["O", 0.8227, 0.166, 0.9671], ["Dy", 0.1541, 0.5221, 0.8089], ["O", 0.7245, 0.9085, 0.7951], ["O", 0.4924, 0.0127, 0.5754], ["O", 0.0011, 0.0973, 0.8637], ["O", 0.5017, 0.0088, 0.967], ["Dy", 0.0861, 0.3388, 0.8772], ["Dy", 0.7926, 0.1932, 0.6623], ["O", 0.3095, 0.3352, 0.6395], ["O", 0.5507, 0.7664, 0.7039], ["O", 0.9893, 0.2303, 0.628], ["O", 0.8372, 0.6742, 0.5774], ["O", 0.0905, 0.3119, 0.788], ["O", 0.0848, 0.546, 0.7362], ["O", 0.4564, 0.8545, 0.7559], ["O", 0.318, 0.1832, 0.5768], ["O", 0.4016, 0.495, 0.7399], ["Ba", 0.8087, 0.9027, 0.6824], ["O", 0.3249, 0.852, 0.6295], ["Dy", 0.8611, 0.0425, 0.6051], ["Dy", 0.1426, 0.3724, 0.6584], ["Dy", 0.0057, 0.817, 0.9385], ["O", 0.7472, 0.0645, 0.9094], ["O", 0.8425, 0.8615, 0.9221], ["Dy", 0.3549, 0.0444, 0.9386], ["Ba", 0.5212, 0.5211, 0.6762], ["Ba", 0.2354, 0.3779, 0.5947], ["O", 0.3239, 0.1773, 0.9681], ["O", 0.019, 0.5059, 0.9667], ["O", 0.4886, 0.4941, 0.9675]]}, "structure_after_r2scan": {"lattice_angstrom": [[9.228, 5.328, 0.0], [-9.228, 5.328, 0.0], [0.0, 0.0, 50.441]], "sites_fractional": [["Si", 0.0044, 0.504, 0.5427], ["Si", 0.1672, 0.8387, 0.5441], ["Si", 0.9996, 0.0036, 0.5436], ["Si", 0.1658, 0.3346, 0.5347], ["Si", 0.3348, 0.6727, 0.544], ["Si", 0.3344, 0.1718, 0.5448], ["Si", 0.5089, 0.5039, 0.5449], ["Si", 0.6685, 0.8361, 0.5445], ["Si", 0.4992, 0.0037, 0.5441], ["Si", 0.6677, 0.335, 0.5443], ["Si", 0.8379, 0.6698, 0.5453], ["Si", 0.8332, 0.1702, 0.5426], ["C", 0.1697, 0.6718, 0.531], ["C", 0.3333, 0.0047, 0.5315], ["C", 0.1674, 0.1682, 0.5304], ["C", 0.3363, 0.5034, 0.5324], ["C", 0.5015, 0.8356, 0.5316], ["C", 0.5011, 0.3362, 0.5315], ["C", 0.6702, 0.6704, 0.5318], ["C", 0.8333, 0.0023, 0.531], ["C", 0.6663, 0.1684, 0.5308], ["C", 0.836, 0.5024, 0.5315], ["C", 0.0011, 0.8373, 0.5314], ["C", 0.0002, 0.3363, 0.5294], ["Si", 0.1674, 0.6686, 0.4936], ["Si", 0.3336, 0.0012, 0.494], ["Si", 0.1668, 0.1656, 0.4926], ["Si", 0.3349, 0.5014, 0.493], ["Si", 0.5003, 0.8341, 0.4939], ["Si", 0.5007, 0.3336, 0.494], ["Si", 0.6679, 0.6672, 0.4941], ["Si", 0.8323, 0.9991, 0.4937], ["Si", 0.6659, 0.1665, 0.4937], ["Si", 0.8336, 0.5009, 0.494], ["Si", 0.9995, 0.8335, 0.494], ["Si", 0.9988, 0.3335, 0.4921], ["C", 0.1667, 0.5, 0.481], ["C", 0.3333, 0.8333, 0.481], ["C", 0.1667, 1.0, 0.481], ["C", 0.3333, 0.3333, 0.481], ["C", 0.5, 0.6667, 0.481], ["C", 0.5, 0.1667, 0.481], ["C", 0.6667, 0.5, 0.481], ["C", 0.8333, 0.8333, 0.481], ["C", 0.6667, 1.0, 0.481], ["C", 0.8333, 0.3333, 0.481], ["C", 0.0, 0.6667, 0.481], ["C", 0.0, 0.1667, 0.481], ["Si", 0.1667, 0.5, 0.4435], ["Si", 0.3333, 0.8333, 0.4435], ["Si", 0.1667, 1.0, 0.4435], ["Si", 0.3333, 0.3333, 0.4435], ["Si", 0.5, 0.6667, 0.4435], ["Si", 0.5, 0.1667, 0.4435], ["Si", 0.6667, 0.5, 0.4435], ["Si", 0.8333, 0.8333, 0.4435], ["Si", 0.6667, 1.0, 0.4435], ["Si", 0.8333, 0.3333, 0.4435], ["Si", 0.0, 0.6667, 0.4435], ["Si", 0.0, 0.1667, 0.4435], ["C", 0.1667, 0.6667, 0.431], ["C", 0.3333, 0.0, 0.431], ["C", 0.1667, 0.1667, 0.431], ["C", 0.3333, 0.5, 0.431], ["C", 0.5, 0.8333, 0.431], ["C", 0.5, 0.3333, 0.431], ["C", 0.6667, 0.6667, 0.431], ["C", 0.8333, 0.0, 0.431], ["C", 0.6667, 0.1667, 0.431], ["C", 0.8333, 0.5, 0.431], ["C", 0.0, 0.8333, 0.431], ["C", 0.0, 0.3333, 0.431], ["Si", 0.1667, 0.6667, 0.3935], ["Si", 0.3333, 0.0, 0.3935], ["Si", 0.1667, 0.1667, 0.3935], ["Si", 0.3333, 0.5, 0.3935], ["Si", 0.5, 0.8333, 0.3935], ["Si", 0.5, 0.3333, 0.3935], ["Si", 0.6667, 0.6667, 0.3935], ["Si", 0.8333, 0.0, 0.3935], ["Si", 0.6667, 0.1667, 0.3935], ["Si", 0.8333, 0.5, 0.3935], ["Si", 0.0, 0.8333, 0.3935], ["Si", 0.0, 0.3333, 0.3935], ["C", 1.0, 0.5, 0.3812], ["C", 0.1667, 0.8333, 0.3812], ["C", 0.0, 0.0, 0.3812], ["C", 0.1667, 0.3333, 0.3812], ["C", 0.3333, 0.6667, 0.3812], ["C", 0.3333, 0.1667, 0.3812], ["C", 0.5, 0.5, 0.3812], ["C", 0.6667, 0.8333, 0.3812], ["C", 0.5, 1.0, 0.3812], ["C", 0.6667, 0.3333, 0.3812], ["C", 0.8333, 0.6667, 0.3812], ["C", 0.8333, 0.1667, 0.3812], ["Si", 1.0, 0.5, 0.3436], ["Si", 0.1667, 0.8333, 0.3436], ["Si", 0.0, 0.0, 0.3436], ["Si", 0.1667, 0.3333, 0.3436], ["Si", 0.3333, 0.6667, 0.3436], ["Si", 0.3333, 0.1667, 0.3436], ["Si", 0.5, 0.5, 0.3436], ["Si", 0.6667, 0.8333, 0.3436], ["Si", 0.5, 1.0, 0.3436], ["Si", 0.6667, 0.3333, 0.3436], ["Si", 0.8333, 0.6667, 0.3436], ["Si", 0.8333, 0.1667, 0.3436], ["C", 0.1667, 0.6667, 0.3311], ["C", 0.3333, 0.0, 0.3311], ["C", 0.1667, 0.1667, 0.3311], ["C", 0.3333, 0.5, 0.3311], ["C", 0.5, 0.8333, 0.3311], ["C", 0.5, 0.3333, 0.3311], ["C", 0.6667, 0.6667, 0.3311], ["C", 0.8333, 0.0, 0.3311], ["C", 0.6667, 0.1667, 0.3311], ["C", 0.8333, 0.5, 0.3311], ["C", 0.0, 0.8333, 0.3311], ["C", 0.0, 0.3333, 0.3311], ["H", 0.1667, 0.6667, 0.3099], ["H", 0.3333, 0.0, 0.3099], ["H", 0.1667, 0.1667, 0.3099], ["H", 0.3333, 0.5, 0.3099], ["H", 0.5, 0.8333, 0.3099], ["H", 0.5, 0.3333, 0.3099], ["H", 0.6667, 0.6667, 0.3099], ["H", 0.8333, 0.0, 0.3099], ["H", 0.6667, 0.1667, 0.3099], ["H", 0.8333, 0.5, 0.3099], ["H", 0.0, 0.8333, 0.3099], ["H", 0.0, 0.3333, 0.3099], ["Si", 0.0001, 0.4969, 0.9995], ["Si", 0.1689, 0.8302, 0.9993], ["Si", 0.0016, 0.9942, 0.0006], ["Si", 0.1593, 0.3272, 0.9995], ["Si", 0.3366, 0.6668, 0.9992], ["Si", 0.3298, 0.166, 0.0003], ["Si", 0.4914, 0.4919, 0.0006], ["Si", 0.6687, 0.8313, 0.0007], ["Si", 0.5013, 0.0013, 0.9993], ["Si", 0.6622, 0.3329, 0.9994], ["Si", 0.8335, 0.6609, 0.001], ["Si", 0.8306, 0.1657, 0.9998], ["C", 0.1685, 0.665, 0.0118], ["C", 0.333, 0.999, 0.0116], ["C", 0.164, 0.1639, 0.0128], ["C", 0.3282, 0.4967, 0.012], ["C", 0.5021, 0.834, 0.0119], ["C", 0.4962, 0.3303, 0.0129], ["C", 0.6638, 0.6615, 0.012], ["C", 0.8346, 0.9987, 0.012], ["C", 0.6651, 0.1665, 0.0121], ["C", 0.8329, 0.4959, 0.0125], ["C", 0.0012, 0.8286, 0.0126], ["C", 0.997, 0.3304, 0.0125], ["Si", 0.1669, 0.6663, 0.0495], ["Si", 0.3333, 0.9998, 0.0495], ["Si", 0.1662, 0.1664, 0.0499], ["Si", 0.3319, 0.4993, 0.0496], ["Si", 0.5003, 0.8337, 0.0496], ["Si", 0.4992, 0.3326, 0.05], ["Si", 0.6658, 0.6654, 0.0498], ["Si", 0.8337, 0.0001, 0.0498], ["Si", 0.6664, 0.1668, 0.0496], ["Si", 0.8333, 0.4989, 0.0498], ["Si", 0.0007, 0.8324, 0.0499], ["Si", 0.9994, 0.3328, 0.0497], ["C", 0.1667, 0.5, 0.0623], ["C", 0.3333, 0.8333, 0.0623], ["C", 0.1667, 1.0, 0.0623], ["C", 0.3333, 0.3333, 0.0623], ["C", 0.5, 0.6667, 0.0623], ["C", 0.5, 0.1667, 0.0623], ["C", 0.6667, 0.5, 0.0623], ["C", 0.8333, 0.8333, 0.0623], ["C", 0.6667, 1.0, 0.0623], ["C", 0.8333, 0.3333, 0.0623], ["C", 0.0, 0.6667, 0.0623], ["C", 0.0, 0.1667, 0.0623], ["Si", 0.1667, 0.5, 0.0998], ["Si", 0.3333, 0.8333, 0.0998], ["Si", 0.1667, 1.0, 0.0998], ["Si", 0.3333, 0.3333, 0.0998], ["Si", 0.5, 0.6667, 0.0998], ["Si", 0.5, 0.1667, 0.0998], ["Si", 0.6667, 0.5, 0.0998], ["Si", 0.8333, 0.8333, 0.0998], ["Si", 0.6667, 1.0, 0.0998], ["Si", 0.8333, 0.3333, 0.0998], ["Si", 0.0, 0.6667, 0.0998], ["Si", 0.0, 0.1667, 0.0998], ["C", 0.1667, 0.6667, 0.1123], ["C", 0.3333, 0.0, 0.1123], ["C", 0.1667, 0.1667, 0.1123], ["C", 0.3333, 0.5, 0.1123], ["C", 0.5, 0.8333, 0.1123], ["C", 0.5, 0.3333, 0.1123], ["C", 0.6667, 0.6667, 0.1123], ["C", 0.8333, 0.0, 0.1123], ["C", 0.6667, 0.1667, 0.1123], ["C", 0.8333, 0.5, 0.1123], ["C", 0.0, 0.8333, 0.1123], ["C", 0.0, 0.3333, 0.1123], ["Si", 0.1667, 0.6667, 0.1498], ["Si", 0.3333, 0.0, 0.1498], ["Si", 0.1667, 0.1667, 0.1498], ["Si", 0.3333, 0.5, 0.1498], ["Si", 0.5, 0.8333, 0.1498], ["Si", 0.5, 0.3333, 0.1498], ["Si", 0.6667, 0.6667, 0.1498], ["Si", 0.8333, 0.0, 0.1498], ["Si", 0.6667, 0.1667, 0.1498], ["Si", 0.8333, 0.5, 0.1498], ["Si", 0.0, 0.8333, 0.1498], ["Si", 0.0, 0.3333, 0.1498], ["C", 1.0, 0.5, 0.1621], ["C", 0.1667, 0.8333, 0.1621], ["C", 0.0, 0.0, 0.1621], ["C", 0.1667, 0.3333, 0.1621], ["C", 0.3333, 0.6667, 0.1621], ["C", 0.3333, 0.1667, 0.1621], ["C", 0.5, 0.5, 0.1621], ["C", 0.6667, 0.8333, 0.1621], ["C", 0.5, 1.0, 0.1621], ["C", 0.6667, 0.3333, 0.1621], ["C", 0.8333, 0.6667, 0.1621], ["C", 0.8333, 0.1667, 0.1621], ["Si", 1.0, 0.5, 0.1997], ["Si", 0.1667, 0.8333, 0.1997], ["Si", 0.0, 0.0, 0.1997], ["Si", 0.1667, 0.3333, 0.1997], ["Si", 0.3333, 0.6667, 0.1997], ["Si", 0.3333, 0.1667, 0.1997], ["Si", 0.5, 0.5, 0.1997], ["Si", 0.6667, 0.8333, 0.1997], ["Si", 0.5, 1.0, 0.1997], ["Si", 0.6667, 0.3333, 0.1997], ["Si", 0.8333, 0.6667, 0.1997], ["Si", 0.8333, 0.1667, 0.1997], ["C", 0.1667, 0.6667, 0.2122], ["C", 0.3333, 0.0, 0.2122], ["C", 0.1667, 0.1667, 0.2122], ["C", 0.3333, 0.5, 0.2122], ["C", 0.5, 0.8333, 0.2122], ["C", 0.5, 0.3333, 0.2122], ["C", 0.6667, 0.6667, 0.2122], ["C", 0.8333, 0.0, 0.2122], ["C", 0.6667, 0.1667, 0.2122], ["C", 0.8333, 0.5, 0.2122], ["C", 0.0, 0.8333, 0.2122], ["C", 0.0, 0.3333, 0.2122], ["H", 0.1667, 0.6667, 0.2334], ["H", 0.3333, 0.0, 0.2334], ["H", 0.1667, 0.1667, 0.2334], ["H", 0.3333, 0.5, 0.2334], ["H", 0.5, 0.8333, 0.2334], ["H", 0.5, 0.3333, 0.2334], ["H", 0.6667, 0.6667, 0.2334], ["H", 0.8333, 0.0, 0.2334], ["H", 0.6667, 0.1667, 0.2334], ["H", 0.8333, 0.5, 0.2334], ["H", 0.0, 0.8333, 0.2334], ["H", 0.0, 0.3333, 0.2334], ["O", 0.9501, 0.1341, 0.6852], ["Dy", 0.5296, 0.9008, 0.7139], ["Ba", 0.4758, 0.9803, 0.8717], ["O", 0.6503, 0.3384, 0.9675], ["Dy", 0.5956, 0.957, 0.7716], ["O", 0.6715, 0.842, 0.5776], ["O", 0.5907, 0.9244, 0.6726], ["O", 0.1267, 0.6753, 0.7981], ["O", 0.8327, 0.6274, 0.712], ["Dy", 0.1773, 0.6215, 0.9378], ["O", 0.4796, 0.9413, 0.8098], ["O", 0.9823, 0.6119, 0.9179], ["O", 0.6635, 0.3318, 0.5761], ["O", 0.8549, 0.866, 0.6282], ["Dy", 0.2096, 0.1089, 0.8828], ["Dy", 0.9202, 0.0714, 0.942], ["O", 0.5995, 0.1018, 0.7402], ["Dy", 0.1689, 0.671, 0.6015], ["O", 0.3962, 0.2114, 0.912], ["O", 0.496, 0.6645, 0.6304], ["O", 0.0079, 0.0233, 0.5756], ["Ba", 0.6555, 0.6758, 0.7474], ["O", 0.34, 0.7263, 0.8551], ["Ba", 0.1379, 0.7302, 0.7458], ["Dy", 0.3578, 0.7002, 0.6615], ["O", 0.0244, 0.4988, 0.5746], ["O", 0.6762, 0.8273, 0.9676], ["O", 0.2786, 0.3494, 0.8697], ["O", 0.2962, 0.7548, 0.7009], ["Ba", 0.7707, 0.3639, 0.7271], ["O", 0.7694, 0.3152, 0.6782], ["Dy", 0.3046, 0.3196, 0.9398], ["O", 0.6709, 0.0674, 0.6214], ["O", 0.0973, 0.1935, 0.9149], ["O", 0.2792, 0.4821, 0.6826], ["Dy", 0.5372, 0.8622, 0.9391], ["Ba", 0.9814, 0.1826, 0.7368], ["O", 0.8512, 0.1891, 0.5741], ["O", 0.2466, 0.9724, 0.8527], ["O", 0.6114, 0.754, 0.859], ["O", 0.3579, 0.8433, 0.9166], ["Ba", 0.0887, 0.6687, 0.8717], ["Ba", 0.3226, 0.3039, 0.7856], ["O", 0.3444, 0.528, 0.8101], ["Ba", 0.8484, 0.3637, 0.6095], ["O", 0.5114, 0.6566, 0.9167], ["Ba", 0.1267, 0.9752, 0.6136], ["Dy", 0.3908, 0.5844, 0.8798], ["O", 0.7123, 0.5213, 0.6382], ["O", 0.0218, 0.4186, 0.8473], ["O", 0.7397, 0.9403, 0.7373], ["Dy", 0.781, 0.8984, 0.8851], ["Dy", 0.4982, 0.7441, 0.8218], ["O", 0.0056, 0.9796, 0.9681], ["Ba", 0.9571, 0.012, 0.8117], ["Ba", 0.8001, 0.3399, 0.9347], ["O", 0.1463, 0.3115, 0.9671], ["Dy", 0.6542, 0.6394, 0.9456], ["O", 0.1794, 0.0105, 0.7895], ["Ba", 0.9304, 0.575, 0.6699], ["Ba", 0.4926, 0.1875, 0.6108], ["O", 0.1816, 0.5067, 0.9019], ["Dy", 0.5106, 0.8593, 0.6056], ["Dy", 0.3049, 0.5566, 0.7235], ["O", 0.8333, 0.6574, 0.9685], ["O", 0.1567, 0.9423, 0.9116], ["Dy", 0.2554, 0.8966, 0.8125], ["O", 0.3526, 0.6789, 0.9666], ["O", 0.163, 0.8344, 0.5764], ["O", 0.1776, 0.8305, 0.9661], ["O", 0.137, 0.5293, 0.6371], ["O", 0.5126, 0.5118, 0.5772], ["Dy", 0.6907, 0.6556, 0.6082], ["O", 0.3362, 0.6719, 0.5771], ["O", 0.8256, 0.1623, 0.9673], ["Dy", 0.1205, 0.4701, 0.8087], ["O", 0.6889, 0.8449, 0.7949], ["O", 0.4913, 0.9994, 0.576], ["O", 0.9764, 0.0607, 0.8646], ["O", 0.5009, 0.0021, 0.9664], ["Dy", 0.0654, 0.3021, 0.8778], ["Dy", 0.7682, 0.1307, 0.6615], ["O", 0.2823, 0.2596, 0.6412], ["O", 0.5381, 0.6885, 0.7042], ["O", 0.9604, 0.212, 0.6297], ["O", 0.8421, 0.6715, 0.5773], ["O", 0.0574, 0.2575, 0.7893], ["O", 0.0626, 0.4647, 0.735], ["O", 0.4202, 0.7703, 0.752], ["O", 0.3182, 0.1789, 0.5768], ["O", 0.3884, 0.4313, 0.7429], ["Ba", 0.7902, 0.8386, 0.6808], ["O", 0.3233, 0.8374, 0.6288], ["Dy", 0.8514, 0.0361, 0.6023], ["Dy", 0.1223, 0.3008, 0.66], ["Dy", 0.9985, 0.797, 0.939], ["O", 0.7176, 0.0238, 0.9101], ["O", 0.8303, 0.832, 0.9215], ["Dy", 0.3443, 0.0276, 0.9391], ["Ba", 0.5037, 0.4518, 0.6727], ["Ba", 0.2753, 0.4007, 0.5995], ["O", 0.3207, 0.1691, 0.9676], ["O", 0.0078, 0.4972, 0.9672], ["O", 0.4749, 0.4813, 0.9679]]}, "definitions": "The barrier for holes is the channel's valence edge less the insulator's, and that for electrons is the insulator's conduction edge less the channel's. By our own rule, the glass's valence edge passes over one filled level for every 20 anions, which in oxides usually puts it 0.2 to 0.7 eV under the highest, and with nitrogen can put it further. Its conduction edge passes over up to as many empty levels that are spread over fewer than ten atoms.", "run_times": ["r²SCAN and HSE06 on the channel's crystal in our DFT code (8 atoms): 8 s on 16 vCPUs (Intel Xeon).", "melt, quench and vibrations of the glass with PET-MAD, 6 runs (92 atoms): 1,595 to 1,650 s each on 4 vCPUs (AMD EPYC).", "r²SCAN relaxation of the glass in our DFT code, 6 runs (92 atoms): 220 to 432 s each on 16 vCPUs (Intel Xeon).", "levels of the glass in our DFT code, once with HSE06 and twice with dielectric-dependent PBE0, 6 runs (92 atoms): 389 to 775 s each on 16 vCPUs (Intel Xeon).", "melt and quench of the insulator on the channel with PET-MAD, 10 runs (272 atoms): 1,109 to 1,597 s each on 16 vCPUs (AMD EPYC).", "r²SCAN relaxation of the stack in our DFT code, 10 runs (368 atoms): 346 to 741 s each on 16 vCPUs (Intel Xeon)."]}